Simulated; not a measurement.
{"formula": "Sn4Sb2TeSe", "space_group": "Fmm2", "property": "Mössbauer parameters", "of": {"nucleus": "119Sn"}, "method": {"name": "r²SCAN+rVV10", "program": "dft", "known_error": "In our tests its isomer shifts missed 27 measured ones by 0.12 mm/s on average, and its splittings were typically a quarter off, and too large for tin(II)."}, "notes": ["The parameters are for atoms at rest. Velocities are for the γ ray of 23.87 keV. The splitting has the sign of eQVzz, for the excited level's tabulated quadrupole moment Q of −132 mb (Stone, IAEA, INDC(NDS)-0833, 2021). A site's number counts its element's sites in the structure's order.", "The isomer shift is against CaSnO₃ or SnO₂, from the density at the nucleus by a straight line that is fitted to the measured shifts of 27 sites. How well it ranks similar crystals hasn't been tested.", "Spin–orbit coupling is left out, which can move the gradients at and beside Sn, Sb and Te. In our tests it moved some heavy elements' by next to nothing, and Bi's in Bi₂Se₃ by over half."], "structure": {"cell": {"a": 8.636, "b": 12.304, "c": 8.707}, "sites": [["Sn", "8c", 0, 0.2449, 0], ["Sn", "8d", 0.2374, 0, 0.2359], ["Sb", "8b", 0.25, 0.25, 0.2539], ["Te", "4a", 0, 0, 0.501], ["Se", "4a", 0, 0, 0.016]], "relaxed_in": "r²SCAN+rVV10", "starting_structure": "a calculated one from the Alexandria database"}, "values": {"sites": {"Sn1": {"isomer_shift_mm_per_s": 2.78, "quadrupole_splitting_mm_per_s": -1.28, "Vzz_1e21_V_per_m2": 15.4, "asymmetry": 0.01, "Vzz_axis": "along b (along its bonds to Se and Te)"}, "Sn2": {"isomer_shift_mm_per_s": 3.12, "quadrupole_splitting_mm_per_s": 1.14, "Vzz_1e21_V_per_m2": -13.2, "asymmetry": 0.51, "Vzz_axis": "along b (towards a neighbouring Sb)"}}, "mean_isomer_shift_mm_per_s": 2.95}, "ground_state": {"method": "r²SCAN+rVV10", "program": "dft", "energy_above_hull_meV_per_atom": 37, "magnetic_order": "none"}, "notes_on_the_results": {"notes": ["By Löwdin's projections, Sn1's valence shell holds 1.68 s and 2.20 p electrons, of which the p orbital along the axis of Vzz holds 0.63 electrons, and the two across it 0.79 each on average; Sn2's valence shell holds 1.77 s and 2.06 p electrons, of which the p orbital along the axis of Vzz holds 0.80 electrons, and the two across it 0.63 each on average. These counts move charge from anions to cations, so they compare only between sites with like neighbours, and to about 0.03 electron. In our tests an imbalance of under 0.2 electron followed the gradient poorly. In a few test crystals an s electron was worth about +3.6 mm/s of shift, and a p electron −0.4."]}, "run_times": {"this_property": ["r²SCAN+rVV10 single point with electric field gradients, 2 runs (8 atoms): 25 s (864 k-points) and 44 s (2,025 k-points) on 16 vCPUs (AMD EPYC).", "r²SCAN+rVV10 single point (8 atoms, 400 k-points): 26 s on 16 vCPUs (AMD EPYC).", "Together these used 25 vCPU-minutes."]}}